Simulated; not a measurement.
{"formula": "ScMo2B2", "space_group": "P4/mbm", "property": "Bader charges", "method": {"name": "r²SCAN, with Bader's analysis of the density", "program": "our DFT code", "known_error": "In our tests on over 100 crystals, our DFT code's and VASP's mean charges of an element differed by 0.01 e in the median, and by about 0.3 e at most, in perchlorates, where our DFT code's match a calculation with all the electrons."}, "notes": ["A Bader charge is not an oxidation state: in a salt it's usually smaller, and in an alloy it also counts how the atoms share the space.", "Our own script averages the atoms' charges, and gives any maximum of the density on a bond between two like atoms of a non-metal or metalloid to those atoms.", "Electrons between the atoms, as in an electride, count as an atom's unless the density has a maximum there."], "structure": {"cell": {"a": 6.103, "c": 3.191}, "sites": [["Sc", "2a", 0, 0, 0], ["Mo", "4h", 0.1719, 0.6719, 0.5], ["B", "4g", 0.3938, 0.8938, 0]], "relaxed_in": "r²SCAN", "starting_structure": "a calculated one from the Alexandria database"}, "values": {"mean_charges_e": {"Sc": 1.37, "Mo": 0.33, "B": -1.02}, "mean_basin_volumes_Å3": {"Sc": 9.2, "Mo": 15.1, "B": 10.0}}, "ground_state": {"method": "r²SCAN", "program": "our DFT code", "energy_above_hull_meV_per_atom": 82, "magnetic_order": "none"}, "run_times": {"this_property": ["Our DFT code, r²SCAN single point with Bader charges (10 atoms, 704 k-points): 15 s on 4 vCPUs (AMD EPYC)."]}}